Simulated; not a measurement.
{"material": "amorphous SiO₂/largely crystalline HfO₂ with an oxide layer of 75% Ba and 25% Ag", "family": "dipole layers between amorphous silica and largely crystalline hafnia", "design": {"dopant": "Ba", "codopant": "Ag", "share": 25}, "added_cations_1e14_per_cm2": {"Ag": 1.81, "Ba": 5.44}, "method": "Learned potentials made this structure. NEP89 quenched the two films, and PET-MAD relaxed them, and then, with every mass set to 25 u, melted the middle of the stack at 5000 K, held it at 3200 K for 4.5 ps, cooled it to 1400 K in 9 ps and then to 100 K, and relaxed it. r²SCAN at 500 eV (PAW, Γ point, dipole correction) then relaxed it for up to 12 steps, towards 0.12 eV/Å. Atoms tagged 0 stayed where the potentials put them, and those tagged 2 moved as one body. The undoped stacks' and crystalline oxides' values were calculated beforehand in the DFT code, with the same PAW files. A threshold shift is the vacuum step of a blank, which is the same stack with a layer of HfO₂, less this stack's.", "check_against_measurements": "This method missed its check: for six elements, differences between mean shifts were 0.32 V off, where 0.25 was allowed and predicting no change gives 0.44. That supports a large change's direction, and not its size. The other quantities are unchecked. No measured shift was compared for Ag. No measured shift was compared for Ba.", "limits": "There is no silicon channel, gate metal or fixed charge, and the layer was put at the interface by hand. The potentials have no explicit long-range electrostatics. PET-MAD's energies favour large dipoles more than r²SCAN's do, so it probably exaggerates differences between layers. The slab's free faces can set its gap. The melt's height is fixed by an assumed volume for each oxide, which the added thickness mostly repeats.", "note": "This is one small glass. Its step scatters from glass to glass by 0.6 to 1.2 V, depending on the layer, so only the mean of many is a prediction. A state's shares are as the DFT code divides it among the atoms, and another division would give other shares.", "zero_of_the_shifts": "The blank only adds HfO₂ to HfO₂, which should shift nothing, yet its vacuum step lies 0.26 ± 0.05 V from that of the stack with no layer, for an unknown cause. So the zero of these shifts is unsure by about that much, and those from the blank were mostly more negative than the measured ones.", "threshold_shift_of_all_cells_V": {"mean": -1.365, "standard_error": 0.095, "cells": 126, "mean_from_the_stack_with_no_layer": -1.102}, "r2SCAN": {"vacuum_step_hafnia_less_silica_eV": -0.377, "slab_gap_eV": 3.2, "highest_filled_state_shares": {"O": 0.45, "Si": 0.01, "Hf": 0.02, "Ag": 0.51, "Ba": 0.01}, "lowest_empty_state_shares": {"O": 0.42, "Si": 0.03, "Hf": 0.04, "Ag": 0.46, "Ba": 0.05}, "threshold_shift_V": -0.599, "largest_force_left_eV_per_angstrom": 0.104, "dopants": {"Ag": {"effective_coordination_number": 2.44, "oxygen_bond_angstrom": 2.278, "share_of_its_oxygens_on_Si": 0.5, "share_of_its_oxygens_on_Hf": 0.5}, "Ba": {"effective_coordination_number": 5.32, "oxygen_bond_angstrom": 2.709, "share_of_its_oxygens_on_Si": 0.66, "share_of_its_oxygens_on_Hf": 0.41}}, "Si_O_Si_bridges": 44, "oxygens_on_one_Si": 9, "O_O_bonds": 0}, "structure_from_the_learned_potentials": {"cell_angstrom": [10.5, 10.5, 30.0], "elements": "O O O O O O Si O Si Si Si O O O O O Si Si Si O O O O O O Si Si Si O O O Si O O O O Si O O O O Si O O O O Si Si O O Si Si O O Si O O O O O Si Si Si Si O O O Si O O O Si O O Hf O O Hf O Hf O O O Hf O Hf O O O O Hf O Hf Hf Hf Hf O O O O O O Hf O O O Hf O Hf O O O O Hf O O Hf Hf O O O Hf O O Hf O Hf O O O Hf Hf O O O Hf Hf O O O O Hf O O Ag Ba Ag O O Ba O Ba O O O Ba Ba Ba O", "tags": "101110011011010001010010011000100001011110010000100011110011111001010101211122122221221112212111211211222111121122221212211221122111221221112221111111111111111", "positions_angstrom": [[8.027, 2.783, 9.91], [5.072, 6.774, 6.758], [5.17, 6.83, 10.292], [7.479, 4.265, 11.818], [1.55, 8.07, 12.085], [7.881, 7.636, 6.421], [1.552, 8.604, 6.763], [8.918, 7.102, 13.595], [4.193, 5.559, 10.084], [4.148, 9.952, 6.596], [8.07, 9.658, 11.59], [4.138, 6.035, 15.057], [2.979, 3.093, 6.665], [5.724, 2.215, 11.959], [3.766, 5.393, 8.488], [9.77, 1.144, 8.853], [4.413, 2.364, 6.897], [7.522, 7.819, 13.869], [8.202, 1.289, 9.256], [3.051, 5.952, 11.18], [1.189, 4.68, 8.247], [5.832, 3.13, 6.589], [3.178, 2.435, 12.682], [2.469, 7.542, 7.628], [9.342, 5.638, 5.7], [1.529, 6.464, 11.609], [4.287, 1.412, 12.195], [9.357, 4.074, 6.146], [6.7, 7.83, 8.612], [0.802, 9.751, 7.627], [0.946, 6.692, 10.105], [0.252, 5.694, 9.108], [4.373, 0.968, 6.048], [9.897, 6.681, 8.108], [2.63, 5.498, 6.165], [7.487, 5.693, 9.766], [3.447, 0.871, 9.05], [8.688, 0.606, 12.277], [0.908, 10.024, 10.303], [9.205, 0.411, 14.99], [0.879, 5.387, 12.539], [7.42, 2.819, 6.869], [1.883, 1.278, 8.867], [5.016, 4.276, 10.6], [0.444, 3.66, 6.058], [4.423, 2.023, 8.485], [1.805, 4.212, 6.79], [0.62, 0.262, 8.866], [7.136, 8.25, 11.05], [3.784, 10.035, 8.188], [9.432, 7.019, 6.567], [6.34, 7.835, 7.035], [6.082, 7.055, 13.408], [9.802, 4.692, 10.062], [6.756, 7.12, 10.01], [6.844, 5.382, 15.149], [8.34, 2.939, 5.46], [7.462, 1.465, 7.802], [7.342, 9.29, 13.133], [3.802, 0.708, 10.662], [5.878, 3.812, 11.926], [8.211, 4.343, 10.32], [5.529, 5.765, 14.299], [3.541, 6.37, 7.213], [8.438, 3.956, 7.545], [7.688, 0.035, 10.131], [2.795, 9.296, 5.891], [9.738, 0.815, 13.521], [5.598, 9.187, 6.471], [9.486, 8.808, 11.424], [0.24, 7.899, 6.024], [0.475, 9.301, 11.717], [7.817, 3.083, 22.521], [3.646, 3.161, 18.787], [2.202, 6.427, 20.269], [6.696, 8.696, 20.269], [7.816, 10.084, 22.522], [3.978, 1.329, 23.019], [5.895, 5.094, 17.542], [1.313, 6.578, 24.114], [7.861, 1.331, 24.479], [10.345, 6.58, 22.72], [10.344, 3.08, 22.722], [8.03, 2.958, 20.252], [2.608, 4.829, 24.49], [1.313, 3.078, 24.114], [9.325, 9.941, 18.69], [7.389, 8.066, 15.474], [9.059, 1.35, 20.952], [7.86, 4.831, 24.477], [6.568, 3.078, 24.108], [9.194, 8.294, 20.89], [9.23, 4.829, 23.006], [2.389, 2.95, 20.388], [4.927, 4.828, 19.201], [8.166, 10.104, 20.301], [0.167, 1.329, 24.534], [3.685, 8.244, 20.924], [9.102, 5.406, 16.779], [5.421, 1.328, 24.54], [0.758, 6.399, 18.755], [5.882, 7.881, 17.553], [1.314, 10.078, 24.114], [0.166, 4.83, 24.536], [2.567, 6.582, 22.532], [6.095, 3.291, 19.816], [10.372, 4.641, 18.124], [8.677, 4.887, 20.748], [5.078, 1.496, 18.959], [10.343, 10.078, 22.723], [5.13, 1.598, 17.039], [3.876, 1.368, 20.896], [5.091, 10.079, 22.727], [6.567, 6.578, 24.107], [2.608, 1.332, 24.491], [5.42, 8.328, 24.539], [5.053, 8.134, 19.275], [9.231, 1.329, 23.007], [1.548, 1.202, 19.762], [2.566, 3.083, 22.531], [7.818, 6.582, 22.521], [7.866, 6.778, 20.422], [3.606, 4.839, 20.903], [2.608, 8.331, 24.488], [3.98, 8.328, 23.017], [1.371, 8.568, 19.905], [10.378, 8.214, 18.542], [5.42, 4.828, 24.539], [7.86, 8.33, 24.476], [10.261, 2.337, 13.509], [2.632, 10.103, 20.398], [7.233, 6.463, 16.89], [0.166, 8.327, 24.536], [5.091, 3.078, 22.727], [4.167, 10.048, 19.021], [6.568, 10.077, 24.109], [9.231, 8.328, 23.006], [0.841, 8.59, 16.861], [6.951, 0.969, 19.449], [5.981, 6.305, 20.059], [5.092, 6.578, 22.725], [3.978, 4.828, 23.018], [2.566, 10.085, 22.532], [8.526, 7.12, 18.546], [2.629, 7.343, 16.173], [3.544, 3.509, 15.958], [10.16, 8.091, 15.147], [3.591, 6.52, 18.852], [1.038, 3.667, 16.938], [10.496, 1.161, 17.198], [0.542, 10.338, 12.968], [4.349, 8.574, 12.147], [5.282, 4.514, 13.253], [1.167, 4.461, 20.077], [4.621, 0.222, 13.214], [9.414, 4.688, 14.294], [1.12, 2.859, 11.507], [6.53, 0.086, 15.414], [9.188, 3.09, 18.659]]}, "structure_after_r2SCAN": {"cell_angstrom": [10.5, 10.5, 30.0], "elements": "O O O O O O Si O Si Si Si O O O O O Si Si Si O O O O O O Si Si Si O O O Si O O O O Si O O O O Si O O O O Si Si O O Si Si O O Si O O O O O Si Si Si Si O O O Si O O O Si O O Hf O O Hf O Hf O O O Hf O Hf O O O O Hf O Hf Hf Hf Hf O O O O O O Hf O O O Hf O Hf O O O O Hf O O Hf Hf O O O Hf O O Hf O Hf O O O Hf Hf O O O Hf Hf O O O O Hf O O Ag Ba Ag O O Ba O Ba O O O Ba Ba Ba O", "tags": "101110011011010001010010011000100001011110010000100011110011111001010101211122122221221112212111211211222111121122221212211221122111221221112221111111111111111", "positions_angstrom": [[8.027, 2.793, 9.87], [5.072, 6.774, 6.758], [5.192, 6.808, 10.319], [7.5, 4.218, 11.78], [1.588, 8.021, 12.047], [7.881, 7.636, 6.421], [1.552, 8.604, 6.763], [9.222, 7.018, 13.414], [4.24, 5.532, 10.062], [4.148, 9.952, 6.596], [8.136, 9.643, 11.483], [4.336, 6.41, 14.524], [2.979, 3.093, 6.665], [5.779, 2.133, 11.848], [3.766, 5.393, 8.488], [9.77, 1.144, 8.853], [4.413, 2.364, 6.897], [7.797, 7.699, 13.642], [8.202, 1.289, 9.256], [3.074, 5.854, 11.141], [1.189, 4.68, 8.247], [5.832, 3.13, 6.589], [3.329, 2.303, 12.842], [2.469, 7.542, 7.628], [9.342, 5.638, 5.7], [1.571, 6.42, 11.586], [4.384, 1.299, 12.184], [9.357, 4.074, 6.146], [6.7, 7.83, 8.612], [0.802, 9.751, 7.627], [0.984, 6.671, 10.09], [0.252, 5.694, 9.108], [4.373, 0.968, 6.048], [9.897, 6.681, 8.108], [2.63, 5.498, 6.165], [7.518, 5.701, 9.763], [3.447, 0.871, 9.05], [8.778, 0.607, 12.088], [0.983, 10.008, 10.273], [9.203, 0.592, 14.81], [0.976, 5.319, 12.522], [7.42, 2.819, 6.869], [1.883, 1.278, 8.867], [5.06, 4.209, 10.484], [0.444, 3.66, 6.058], [4.423, 2.023, 8.485], [1.805, 4.212, 6.79], [0.62, 0.262, 8.866], [7.17, 8.285, 10.987], [3.784, 10.035, 8.188], [9.432, 7.019, 6.567], [6.34, 7.835, 7.035], [6.475, 6.861, 13.02], [9.826, 4.682, 10.056], [6.769, 7.124, 10.013], [6.918, 5.251, 14.896], [8.34, 2.939, 5.46], [7.462, 1.465, 7.802], [7.598, 9.228, 13.074], [3.763, 0.753, 10.661], [5.916, 3.723, 11.81], [8.239, 4.34, 10.3], [5.704, 5.757, 13.983], [3.541, 6.37, 7.213], [8.438, 3.956, 7.545], [7.661, 0.016, 10.059], [2.795, 9.296, 5.891], [9.803, 0.841, 13.341], [5.598, 9.187, 6.471], [9.54, 8.777, 11.25], [0.24, 7.899, 6.024], [0.513, 9.248, 11.65], [7.781, 3.079, 22.105], [3.564, 3.122, 18.371], [2.143, 6.471, 19.888], [6.632, 8.662, 19.911], [7.78, 10.08, 22.105], [3.942, 1.326, 22.602], [5.512, 5.11, 16.977], [1.276, 6.575, 23.697], [7.824, 1.328, 24.062], [10.308, 6.577, 22.303], [10.308, 3.076, 22.305], [7.978, 2.926, 19.842], [2.571, 4.825, 24.073], [1.277, 3.075, 23.698], [9.238, 9.969, 18.27], [7.548, 7.852, 15.241], [9.001, 1.322, 20.55], [7.824, 4.827, 24.06], [6.531, 3.074, 23.692], [9.169, 8.3, 20.461], [9.194, 4.826, 22.59], [2.346, 2.934, 20.0], [4.808, 4.805, 18.747], [8.098, 10.103, 19.897], [0.13, 1.325, 24.118], [3.656, 8.238, 20.511], [8.903, 5.275, 16.665], [5.384, 1.324, 24.123], [0.637, 6.409, 18.458], [5.791, 7.981, 17.103], [1.277, 10.074, 23.698], [0.13, 4.826, 24.119], [2.53, 6.579, 22.116], [6.067, 3.32, 19.288], [10.331, 4.577, 17.867], [8.64, 4.873, 20.292], [5.016, 1.511, 18.548], [10.307, 10.075, 22.306], [5.098, 1.577, 16.64], [3.844, 1.366, 20.487], [5.055, 10.075, 22.31], [6.531, 6.574, 23.691], [2.571, 1.328, 24.074], [5.384, 8.324, 24.123], [5.013, 8.141, 18.863], [9.194, 1.326, 22.59], [1.508, 1.186, 19.385], [2.529, 3.08, 22.114], [7.782, 6.579, 22.105], [7.829, 6.776, 20.008], [3.562, 4.852, 20.476], [2.572, 8.328, 24.072], [3.943, 8.325, 22.6], [1.322, 8.572, 19.587], [10.31, 8.245, 18.238], [5.384, 4.825, 24.123], [7.823, 8.327, 24.059], [10.429, 2.318, 13.216], [2.605, 10.099, 20.004], [7.122, 6.388, 16.631], [0.13, 8.324, 24.12], [5.055, 3.075, 22.31], [4.111, 10.046, 18.607], [6.531, 10.074, 23.692], [9.195, 8.325, 22.589], [0.911, 8.681, 16.644], [6.872, 0.96, 19.071], [6.005, 6.266, 19.44], [5.055, 6.574, 22.308], [3.942, 4.825, 22.601], [2.529, 10.081, 22.116], [8.44, 7.218, 18.155], [2.845, 7.411, 16.067], [3.639, 3.457, 15.457], [10.455, 7.938, 14.933], [3.499, 6.574, 18.44], [0.94, 3.75, 16.529], [10.67, 1.128, 16.898], [0.545, 10.232, 12.94], [4.35, 8.328, 12.445], [5.254, 4.446, 13.094], [1.115, 4.424, 19.703], [4.796, 0.077, 13.117], [9.51, 4.542, 14.245], [1.427, 2.91, 11.404], [6.691, -0.12, 15.403], [9.217, 2.95, 18.328]]}, "run_times": ["melt and quench of 2 cells with the learned potential PET-MAD, 64 runs (159 atoms): 2,078 to 5,082 s each on 4 vCPUs (AMD EPYC, Intel Xeon).", "r²SCAN relaxation, 126 runs (159 atoms): 127 to 819 s each on 16 vCPUs (AMD EPYC, Intel Xeon).", "HSE06 single point, 4 runs (159 atoms): 568 to 1,014 s each on 16 vCPUs (AMD EPYC, Intel Xeon)."]}